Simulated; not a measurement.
{"formula": "K6NiCl8", "space_group": "Fm-3m", "property": "band gap", "method": {"name": "HSE06, without phonons or spin–orbit coupling", "program": "dft", "known_error": "In our tests on 44 magnetic insulators of 3d metals, HSE06 missed the measured gap, mostly an edge of absorption, by 0.7 eV on average, and was usually too wide."}, "notes": ["The least direct gap is taken within one spin.", "Excitations within a partly filled d shell can absorb light far below this gap.", "The remaining notes are on the crystal's structure and ground state.", "r²SCAN+U+rVV10 can choose the wrong magnetic order, or give one to a crystal that really has none."], "caution": "The crystal's structure or ground state is in some doubt; see the notes after the results.", "values": {"band_gap_eV": 4.69, "gap_type": "between opposite spins", "valence_top_at": "X", "conduction_bottom_at": "X", "least_direct_gap_eV": 5.05, "least_direct_gap_at": "X", "sizes_of_the_largest_moments_within_atomic_spheres_μB": {"Ni": 1.72}}, "structure": {"cell": {"a": 12.231}, "sites": [["K", "24d", 0, 0.25, 0.25], ["Ni", "4a", 0, 0, 0], ["Cl", "8c", 0.25, 0.25, 0.25], ["Cl", "24e", 0.2024, 0, 0]], "relaxed_in": "r²SCAN+U+rVV10 (U = 2.4 eV on Ni)", "starting_structure": "a calculated one, made by putting other elements into a structure from the Materials Project or the Crystallography Open Database and relaxing it with the learned potential PET-OMat"}, "ground_state": {"method": "r²SCAN+U+rVV10", "program": "dft", "energy_above_hull_meV_per_atom": 32, "band_gap_eV": 3.66, "magnetic_order": "ferromagnetic", "kind_of_order_is_decided_in_this_method": false}, "notes_on_the_results": {"notes": ["The valence top is in the majority spin, and the conduction bottom in the other.", "The remaining notes are on the crystal's structure and ground state.", "The magnetic order is undecided, since the lowest states are too close to rank with confidence. The spins lie 8.6 Å or more apart and hardly couple, so they would be paramagnetic at all but the lowest temperatures."]}, "run_times": {"this_property": ["HSE06 single point with band energies (15 atoms, 16 k-points, bands at 2 k-points, spin-polarised): 34 s on 16 vCPUs (Intel Xeon)."]}}